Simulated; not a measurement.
{"formula": "SrMnRhGe2", "space_group": "I-4m2", "property": "orbital make-up of the electronic states", "method": {"name": "r²SCAN, with Löwdin's projections of the states", "program": "our DFT code", "known_error": "In our tests on 61 crystals, our DFT code and VASP agreed within 0.05 eV on a centre and 1 point on a share nine times in ten, but another choice of orbitals often changes a share by 10 to 60% of itself, and typically moves a centre by 0.1 eV, or by 0.3 for an early metal's d and 0.7 for a metal's p."}, "notes": ["Our DFT code projects the states on free atoms' orbitals, made orthogonal by Löwdin's method, and our own script averages over energy, so counts and shares are approximate.", "A shell's centre is the mean energy of the middle 80% of its filled states, over all its element's atoms, and its marks are the means around their 10% and 90% points. Its count includes its share of the bonds, so a formally empty shell has one too.", "Energies are from the Fermi level, and states are counted down to −12 eV, or −17 for Ge 4s and Ge 4p. A shell may have gaps between its marks, so its centre is a mean and needn't be a level. Weight in a distant band can pull a mark far out, and the centre too.", "Densities of states are of both spins, and are converged to about 5%, except beside narrow peaks and in dips. Those at the Fermi level are averaged over about 0.1 eV, so beside a steep edge they take in its tail.", "The rest of the states lies in shells that aren't named, such as most elements' outer s, or in no orbital, as between the atoms. Most metals' empty p shells aren't projected on, so their neighbours' counts and shares take in part of that weight.", "The empty d shell of Sr is projected on for the shares, and not for the counts.", "The d shell of Sr is wide enough to take in part of the neighbours' states, so its weight at the Fermi level can be too high.", "The remaining notes are on the crystal's structure and ground state.", "r²SCAN can give a metal moments that are too large, or that the real one lacks, and can choose the wrong order."], "caution": "The crystal's structure or ground state is in some doubt; see the notes after the results.", "values": {"filled_shells": {"Mn 3d": {"electrons_per_atom": 5.6, "centre_eV": -2.99, "lower_mark_eV": -4.3, "upper_mark_eV": -1.1}, "Rh 4d": {"electrons_per_atom": 8.5, "centre_eV": -2.7, "lower_mark_eV": -4.4, "upper_mark_eV": -1.0}, "Ge 4s": {"electrons_per_atom": 1.5, "centre_eV": -8.92, "lower_mark_eV": -10.1, "upper_mark_eV": -4.3}, "Ge 4p": {"electrons_per_atom": 3.3, "centre_eV": -2.97, "lower_mark_eV": -5.1, "upper_mark_eV": -0.8}}, "states_at_the_fermi_level_per_eV_per_atom": 0.41, "mean_states_per_eV_per_atom_in_ranges_from_the_fermi_level": {"−1.5 to 0 eV": 0.58, "−0.3 to 0 eV": 0.37, "0 to 0.3 eV": 0.43, "0 to 1.5 eV": 0.54}, "shares_at_the_fermi_level_percent": {"Ge 4p": 28, "Rh 4d": 27, "Mn 3d": 23, "Sr 4d": 13, "Ge 4s": 3, "the rest": 6}, "states_at_the_fermi_level_per_eV_per_atom_of_its_element": {"Sr 4d": 0.26, "Mn 3d": 0.48, "Rh 4d": 0.55, "Ge 4s": 0.027, "Ge 4p": 0.29}}, "structure": {"cell": {"a": 4.173, "c": 11.057}, "sites": [["Sr", "2a", 0, 0, 0], ["Mn", "2c", 0, 0.5, 0.25], ["Rh", "2d", 0, 0.5, 0.75], ["Ge", "4e", 0, 0, 0.374]], "relaxed_in": "r²SCAN", "starting_structure": "a calculated one from the Alexandria database"}, "ground_state": {"method": "r²SCAN", "program": "our DFT code", "energy_above_hull_meV_per_atom": 53, "magnetic_order": "antiferromagnetic"}, "notes_on_the_results": {"notes": ["Within 1.5 eV of the Fermi level the density of states, per eV and atom and averaged over about 0.1 eV, is highest (0.78) at the lower end of that range. Within 1.5 eV of the Fermi level it is lowest (0.33) at −0.25 eV.", "The remaining notes are on the crystal's structure and ground state.", "In its magnetic order, a distortion shifts atoms by up to 0.03 Å, which is averaged out in the structure that is given."]}, "run_times": {"this_property": ["Our DFT code, r²SCAN single point with density of states, 2 runs (20 atoms, 9×9×9 k-mesh, 17×17×17 k-mesh for the density of states, spin-polarised): 25 to 28 min each on 16 vCPUs (AMD EPYC).", "Of these, the runs added for the analysis of the shells (methods run: r²SCAN) used 6.7 vCPU-hours.", "Of these, the runs added for the analysis of the Fermi level (methods run: r²SCAN) used 7.4 vCPU-hours.", "A calculation may also rest on runs that weren't added for it."]}}